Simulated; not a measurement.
{"formula": "Ru2MoGa", "space_group": "Fm-3m", "property": "magnetic ground state among collinear orders", "method": {"name": "r²SCAN", "program": "dft", "known_error": "On metals with no moment on V to Ni or in an f shell in our tests, it told rightly whether a magnet has a net moment or is an antiferromagnet in 4 of 7, gave moments to 7 of 18 that have no magnetic order, and made weak magnets' moments several times too large. Its competing phases and elements may have used any of our builds. Put on one zero, their energies agreed within 0.13 meV per atom in nine of ten, but about one magnetic run in fifty ended in another state."}, "notes": ["The moments are spins alone, and a site's is that within a sphere whose radius is about 0.4 of its atom's shortest bond.", "r²SCAN can give a metal moments that are too large, or that the real one lacks, and can choose the wrong order."], "caution": "Some of these results are doubtful; see the notes after them.", "structure": {"cell": {"a": 6.095}, "sites": [["Ru", "8c", 0.25, 0.25, 0.25], ["Mo", "4a", 0, 0, 0], ["Ga", "4b", 0.5, 0.5, 0.5]], "relaxed_in": "r²SCAN", "starting_structure": "a calculated one from the Alexandria database"}, "values": {"magnetic_order": "antiferromagnetic", "kind_of_order_is_decided_in_this_method": true, "net_moment_μB_per_formula_unit": 0.0, "site_moments_μB": {"Mo": [0.58, -0.58]}, "list_of_orders": [{"order": "the ground state's order (spins opposed in 2/3 of the Mo–Mo pairs at 4.31 Å and none at 6.10 Å)", "energy_meV_per_magnetic_atom": -12.1}, {"order": "spins opposed in half of the Mo–Mo pairs at 4.31 Å and all at 6.10 Å", "energy_meV_per_magnetic_atom": -2.5}, {"order": "parallel spins", "energy_meV_per_magnetic_atom": 0}, {"order": "spins opposed in 2/3 of the Mo–Mo pairs at 4.31 Å and 1/3 at 6.10 Å", "energy_meV_per_magnetic_atom": 3.1}]}, "ground_state": {"method": "r²SCAN", "program": "dft", "energy_above_hull_meV_per_atom": 63}, "notes_on_the_results": {"notes": ["By their coarse meshes of k-points, the list's energies can be several meV off.", "Spins are opposed in 2/3 of the Mo–Mo pairs at 4.31 Å and in none at 6.09 Å. The spins form alternating (100) layers, 3.0 Å apart.", "This is the lowest state found from five collinear starts. The list's distances and energies, per Mo, are from rougher runs with fewer k-points, on the structure relaxed from parallel spins. With the two compared states relaxed and with the full k-points, this state lies 10.4 meV per Mo below parallel spins. The list leaves out the state without moments, which lies at +23."]}}